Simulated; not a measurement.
{"formula": "LaEuTe2", "space_group": "R-3m", "property": "orbital make-up of the electronic states", "method": {"name": "r²SCAN+rVV10, with Löwdin's projections of the states", "program": "our DFT code", "known_error": "In our tests on 61 crystals, our DFT code and VASP agreed within 0.05 eV on a centre and 1 point on a share nine times in ten, but another choice of orbitals often changes a share by 10 to 60% of itself, and typically moves a centre by 0.1 eV, or by 0.3 for an early metal's d and 0.7 for a metal's p."}, "notes": ["Our DFT code projects the states on free atoms' orbitals, made orthogonal by Löwdin's method, and our own script averages over energy, so counts and shares are approximate.", "A shell's centre is the mean energy of the middle 80% of its filled states, over all its element's atoms, and its marks are the means around their 10% and 90% points. Its count includes its share of the bonds, so a formally empty shell has one too.", "Energies are from the Fermi level, and states are counted down to −12 eV, or −17 for La 5d, Eu 5d, Te 5s and Te 5p. A shell may have gaps between its marks, so its centre is a mean and needn't be a level. Weight in a distant band can pull a mark far out, and the centre too.", "Densities of states are of both spins, and are converged to about 5%, except beside narrow peaks and in dips. Those at the Fermi level are averaged over about 0.1 eV, so beside a steep edge they take in its tail.", "The rest of the states lies in shells that aren't named, such as most elements' outer s, or in no orbital, as between the atoms. Most metals' empty p shells aren't projected on, so their neighbours' counts and shares take in part of that weight.", "The d shells of La and Eu are wide enough to take in part of the neighbours' states, so their weight in the filled states and at the Fermi level can be too high.", "The f shell of La is empty in the free atom, so its count is mixed in from other states, and its weight in the filled states and at the Fermi level depends much on the projection.", "These states are calculated without spin–orbit coupling, which would split Eu 4f and Te 5p.", "The remaining notes are on the crystal's structure and ground state.", "r²SCAN puts Eu's filled 4f levels too high, which narrows the gap of a compound of divalent Eu or closes it, and its volume can be 5% too small."], "caution": "The crystal's structure or ground state is in some doubt; see the notes after the results.", "values": {"filled_shells": {"La 5d": {"electrons_per_atom": 2.1, "centre_eV": null, "lower_mark_eV": null, "upper_mark_eV": -0.3}, "La 4f": {"electrons_per_atom": 0.2, "centre_eV": -2.35, "lower_mark_eV": -4.1, "upper_mark_eV": -0.1}, "Eu 5d": {"electrons_per_atom": 1.6, "centre_eV": null, "lower_mark_eV": null, "upper_mark_eV": -0.5}, "Eu 4f": {"electrons_per_atom": 6.9, "centre_eV": -0.67, "lower_mark_eV": -0.7, "upper_mark_eV": -0.6}, "Te 5s": {"electrons_per_atom": 1.6, "centre_eV": -12.18, "lower_mark_eV": -12.4, "upper_mark_eV": -12.0}, "Te 5p": {"electrons_per_atom": 4.4, "centre_eV": -3.86, "lower_mark_eV": -4.8, "upper_mark_eV": -3.1}}, "states_at_the_fermi_level_per_eV_per_atom": 0.49, "mean_states_per_eV_per_atom_in_ranges_from_the_fermi_level": {"−1.5 to 0 eV": 1.33, "−0.3 to 0 eV": 0.42, "0 to 0.3 eV": 0.57, "0 to 1.5 eV": 2.37}, "shares_at_the_fermi_level_percent": {"La 5d": 50, "Eu 5d": 21, "La 4f": 9, "Eu 4f": 8, "Te 5p": 7, "the rest": 5}, "states_at_the_fermi_level_per_eV_per_atom_of_its_element": {"La 5d": 0.99, "La 4f": 0.17, "Eu 5d": 0.41, "Eu 4f": 0.17, "Te 5s": 0.003, "Te 5p": 0.07}}, "structure": {"cell": {"a": 4.556, "c": 22.546}, "sites": [["La", "3a", 0, 0, 0], ["Eu", "3b", 0, 0, 0.5], ["Te", "6c", 0, 0, 0.2491]], "relaxed_in": "r²SCAN+rVV10", "starting_structure": "a calculated one from the Alexandria database"}, "ground_state": {"method": "r²SCAN+rVV10", "program": "our DFT code", "energy_above_hull_meV_per_atom": 9, "magnetic_order": "antiferromagnetic", "kind_of_order_is_decided_in_this_method": false}, "notes_on_the_results": {"notes": ["Part of La 5d lies far down, among the s bands, which pull its lower mark down to −8.5 eV, and can pull its centre too, which comes out at −3.18 eV, so neither is given as a value.", "Part of Eu 5d lies far down, among the s bands, which pull its lower mark down to −11.7 eV, and can pull its centre too, which comes out at −4.18 eV, so neither is given as a value.", "Within 1.5 eV of the Fermi level the density of states, per eV and atom and averaged over about 0.1 eV, is highest (7.93) at −0.65 eV. It stays above half of that from −0.78 to −0.58 eV. Unaveraged, it is under 0.002, as in a gap or a very light band, from about −2.52 to −1.22 eV.", "The remaining notes are on the crystal's structure and ground state.", "The magnetic order is undecided, since the lowest states are too close to rank with confidence.", "r²SCAN+rVV10 can choose the wrong magnetic order in a metal."]}, "run_times": {"this_property": ["Our DFT code, r²SCAN+rVV10 single point with density of states (8 atoms, 9×9×9 k-mesh, 17×17×17 k-mesh for the density of states, spin-polarised): 3.6 min on 16 vCPUs (Intel Xeon)."]}}